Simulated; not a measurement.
{"step": "IrCp(CO)2* + O* → Ir(CO)2* + cyclo[CH(O)CHCHCHCH]*", "abbreviations": {"Cp": "cyclopentadienyl, C5H5"}, "face": "Ir(100)", "about": "Part of a network of reactions for the thermal atomic layer deposition of Ir on itself. The slab was cut from the crystal at rev-vdW-DF2's lattice (a = 3.859 Å), and is 7.7 Å thick, with its lowest 60% of atoms held. In rev-vdW-DF2 its surface energy is 22% above that of the lowest face that was tried, (111). In rev-vdW-DF2's tests of this slab with Cl, CO and an adatom, a finer k-mesh than the energies' moved an energy of adsorption by up to 0.009 eV (0.5%), a wider cell (where the site was the same) by 0.02 eV (0.9%), and more held layers by 0.06 eV (3.3%), where the percentages are of those energies' mean size. This face is as it was cut. A real clean Ir(100) takes on a denser, nearly hexagonal top layer, which many adsorbates undo, and which wasn't calculated.", "method": "Plane-wave PAW DFT in our DFT code. rev-vdW-DF2 made the structures and vibrations, from starts that learned potentials proposed, and r²SCAN+rVV10, optB88-vdW and RPBE are single points on those structures. optB88-vdW is close kin to rev-vdW-DF2, so their agreement shows little, and RPBE has no dispersion, so it binds large fragments too weakly. A star marks what is adsorbed. Each fragment is alone in its cell on a clean face, where a film that grows is crowded and rough. Energies are electronic, with no zero-point energy unless they say so. The slab is Ir125, with its lowest 75 atoms held, in a cell of 1.86 nm² by 25 Å, with a dipole correction. Its k-mesh is 2×2 shifted for structures and 3×3 shifted for energies, which are extrapolated from a Gaussian smearing of 0.2 eV. Each energy had a search for lower electronic states. rev-vdW-DF2's also tested for a magnet, and the other methods have spin only where it found one. Wavenumbers are with the slab held still, so by the reduced mass the stretch of a bond to one of its atoms is too low, by up to about half where that atom is much the lighter. Reactants and products are each at their lowest found, and apart, from runs that aren't among those timed here. For a metal complex that any cycle doses, a whole silane, H2, O2, O3 and N2O, that is only among the forms in which it lands from the gas. Atoms count as bonded within 1.22 times the sum of their covalent radii plus 0.1 Å, and hollows of different stacking aren't told apart.", "search": "The learned potential PET-MAD began 64 scans, and refined the lowest, which it also tried at 24 other places. Another learned potential climbed from 32 copies of the lowest tops. DFT tried 2 of the lowest paths, and a lower one may exist. Moves between sites and conformers are taken to be faster than the step. One calculator jumped between all these structures, which is the likely cause of any warning on its trajectory's energy.", "known_errors": ["Against 15 barriers of small molecules on Ru, Rh, Ir and NiAl, derived from measurements (three are those of functionals that match molecular beams, one of them RPBE), the mean absolute error was 0.41 eV (46% of the mean size) in rev-vdW-DF2, 0.50 (55%) in r²SCAN+rVV10, 0.35 (39%) in optB88-vdW and 0.16 (18%) in RPBE. On average rev-vdW-DF2 put the 7 from the gas 0.56 eV (77%) too low, the 5 splittings on the surface 0.29 eV (31%) too low and the 3 recombinations 0.28 eV (22%) too high. In rev-vdW-DF2, 29 differences between them of over 0.2 eV (0.87 on average) were 58% off, and 86% had the right sign. So rev-vdW-DF2 missed our pass mark (0.2 eV and 25%, with differences under 50% off and 85% right in sign). RPBE met it. Trends between faces are barely tested. No measured case had a halogen, a precursor or a large ligand, or was on Mo or a silicide.", "In all 26 whole reactions that were checked against tabulated enthalpies (of metal halides, carbonyls and RuO₄), all four methods put the way from the gaseous precursor to the film too far uphill, by a mean 1.6 to 1.9 eV a molecule (47% to 57% of the mean size). Their spread doesn't show this error, and how it's shared among the steps is unknown.", "A random 162 steps were searched again on PET-MAD alone, about three times as hard and from another seed. In rev-vdW-DF2 its top was over 0.1 eV lower (about 14% of a typical barrier) in 24, and that much higher in 11. Only 10 of the lower ones were converged saddles that lead to the products, and those were at most 0.5 eV lower.", "As a test of the program alone, VASP made r²SCAN+rVV10 single points on the same structures for 1099 steps of smaller fragments without spin. Its barriers differed from our DFT code's by a mean 0.004 eV (0.6% of their mean size), and by at most 0.03."], "outcome": "The top is a saddle that was converged on DFT's forces, with a negative curvature along its mode. DFT relaxations from its two sides gave the structures before and after it. Those could stop at 0.05 eV/Å, so either may be a shelf and no true minimum.", "top_above_the_reactants_eV": {"rev-vdW-DF2": 1.62, "r²SCAN+rVV10": 1.72, "optB88-vdW": 1.49, "RPBE": 1.48, "range": "0.24 eV, 15% of their mean size (0.23 eV without RPBE)"}, "reaction_energy_eV": {"rev-vdW-DF2": 0.12, "r²SCAN+rVV10": 0.08, "optB88-vdW": 0.07, "RPBE": -0.06, "range": "0.18 eV, of values near zero (0.05 eV without RPBE)", "signs": "differ, but only by RPBE's"}, "rates": {"about": "By transition-state theory, at kT/h over the highest in free energy of the top and the two sides, with no tunnelling, diffusion or count of equivalent paths. Where two fragments meet, a constant is per site, and is to be multiplied by both coverages. The adsorbate's atoms vibrate harmonically on a rigid slab, with imaginary modes and those under 50 cm⁻¹ raised to that, which understates the entropy of what is loosely bound.", "°C": [200, 300, 400], "forward": {"rev-vdW-DF2_zero_point_change_to_the_top_eV": -0.04, "rev-vdW-DF2_prefactor_over_the_top_at_300_°C_per_s": "4.4e+13", "log10_rate_constant_per_s": {"rev-vdW-DF2": [-3.2, -0.2, 1.9], "r²SCAN+rVV10": [-4.4, -1.2, 1.1], "optB88-vdW": [-1.8, 0.9, 2.9], "RPBE": [-1.8, 0.9, 2.9], "range": [2.6, 2.1, 1.8], "range_without_RPBE": [2.6, 2.1, 1.8]}}, "backward": {"rev-vdW-DF2_zero_point_change_to_the_top_eV": -0.12, "rev-vdW-DF2_prefactor_over_the_top_at_300_°C_per_s": "1.7e+13", "log10_rate_constant_per_s": {"rev-vdW-DF2": [-1.5, 1.1, 3.0], "r²SCAN+rVV10": [-3.2, -0.2, 1.9], "optB88-vdW": [-0.7, 1.8, 3.6], "RPBE": [-2.1, 0.7, 2.6], "range": [2.5, 2.0, 1.7], "range_without_RPBE": [2.5, 2.0, 1.7]}}}, "in_rev-vdW-DF2": {"apart": {"IrCp(CO)2*": "Ir to 4 Ir; C to 1 Ir (×5)", "O*": "O to 2 Ir", "Ir(CO)2*": "Ir to 4 Ir", "cyclo[CH(O)CHCHCHCH]*": "O to 2 Ir; C to 1 Ir (×4)"}, "along_the_path": {"before": {"eV_against_the_top_on_the_structures_mesh": -0.14, "parting_Ir1–C4_Å": 2.43, "forming_C2–O16_Å": 2.6, "bonded": "Ir to 4 Ir; C to 1 Ir (×4); O to 2 Ir"}, "top": {"eV_against_the_top_on_the_structures_mesh": 0.0, "parting_Ir1–C4_Å": 2.74, "forming_C2–O16_Å": 2.03, "bonded": "Ir to 4 Ir; C to 1 Ir (×3); O to 2 Ir"}, "after": {"eV_against_the_top_on_the_structures_mesh": -0.37, "parting_Ir1–C4_Å": 2.92, "forming_C2–O16_Å": 1.47, "bonded": "Ir to 4 Ir; C to 1 Ir (×3); O to 2 Ir"}}, "at_the_top": {"bonds_to_the_slab_Å": {"Ir1–Ir(s)": [2.62, 2.7, 2.71, 2.71], "C4–Ir(s)": [2.16], "C6–Ir(s)": [2.16], "C14–Ir(s)": [2.05], "O16–Ir(s)": [1.97, 1.97]}, "own_bonds_Å": {"C2–C4": 1.49, "C4–H5": 1.16, "C4–C6": 1.51, "C6–C8": 1.45, "C2–C10": 1.42, "C8–C10": 1.38, "Ir1–C12": 1.86, "C12–O13": 1.16, "Ir1–C14": 2.03, "C14–O15": 1.18}, "bader_charge_e": -0.77, "bader_charges_e": {"Ir1": 0.26, "C2": 0.09, "C4": -0.13, "C6": -0.1, "C8": -0.02, "C10": 0.01, "C12": 0.93, "O13": -1.09, "C14": 0.81, "O15": -1.07, "O16": -0.77}, "work_function_eV": {"clean": 5.81, "with_it": 5.46}, "d_band_centre_of_the_bonded_atoms_when_clean_eV": -2.03, "largest_move_of_a_slab_atom_Å": 0.15, "wavenumbers_cm-1": "244i 36 55 57 79 85 92 120 125 163 209 214 275 331 347 384 394 399 442 453 476 511 556 594 763 769 786 877 880 908 922 965 1019 1048 1072 1085 1131 1226 1299 1381 1443 1792 1984 2303 2962 3111 3118 3134", "structure_Å": "Ir1 0.00 0.00 1.89; C2 -2.87 2.40 2.86; H3 -3.47 1.56 3.19; C4 -1.58 2.22 2.14; H5 -0.97 1.53 2.83; C6 -0.99 3.61 2.11; H7 0.10 3.70 2.27; C8 -1.86 4.44 2.93; H9 -1.66 5.49 3.14; C10 -2.92 3.70 3.41; H11 -3.73 4.08 4.04; C12 0.13 -1.22 3.28; O13 0.21 -2.01 4.13; C14 1.58 1.25 2.13; O15 2.25 1.66 3.01; O16 -4.24 2.77 1.41; Ir(s) -1.44 -1.32 0.02; Ir(s) -1.46 1.45 0.13; Ir(s) 1.31 -1.33 0.04; Ir(s) 1.40 1.49 0.10; Ir(s) -1.37 4.19 0.06; Ir(s) -4.16 4.24 0.10; Ir(s) -4.17 1.33 0.06"}}, "notes": ["Whatever has over nine atoms other than H is in a wider cell than the rest. Each energy is taken against its own cell's clean slab."], "doubts": ["Some of these results are doubtful; see the notes after them."], "notes_on_the_results": {"doubts": ["IrCp(CO)2* has a ring that lies on the slab, and holds its Ir by only one carbon, so it's well on the way to splitting."]}, "run_times": ["a search for a fragment's poses with the learned potential PET-MAD (140 atoms): 2,333 s on 16 vCPUs (AMD EPYC).", "a search for a step's saddles with the learned potential PET-MAD (141 atoms): 11,749 s on 16 vCPUs (Intel Xeon).", "rev-vdW-DF2 search for a saddle and its ends in our DFT code, with the learned potential PET-MAD choosing the steps (141 atoms): 2,096 s on 16 vCPUs (AMD EPYC).", "rev-vdW-DF2 relaxation of a slab in our DFT code (125 atoms): 186 s on 16 vCPUs (Intel Xeon).", "a run of our DFT code that needed more memory, 2 runs (125 to 141 atoms): 265 to 450 s each on 16 vCPUs (AMD EPYC, Intel Xeon).", "rev-vdW-DF2 single point on a slab in our DFT code, with a search for lower electronic states, 2 runs (125 to 141 atoms): 844 to 863 s each on 32 vCPUs (Intel Xeon).", "r²SCAN+rVV10 single point on a slab in our DFT code, with a search for lower electronic states, 2 runs (125 to 141 atoms): 405 to 528 s each on 16 vCPUs (AMD EPYC).", "optB88-vdW single point on a slab in our DFT code, with a search for lower electronic states, 2 runs (125 to 141 atoms): 155 to 165 s each on 16 vCPUs (AMD EPYC).", "RPBE single point on a slab in our DFT code, with a search for lower electronic states, 2 runs (125 to 141 atoms): 128 to 231 s each on 16 vCPUs (AMD EPYC, Intel Xeon).", "rev-vdW-DF2 single point on a slab in our DFT code, with a search for lower electronic states (125 atoms): 291 s on 16 vCPUs (Intel Xeon).", "searches for saddles and their ends with a learned potential, and not DFT (141 atoms): 23 s on one shared H100.", "rev-vdW-DF2 force constants of an adsorbate by finite differences in our DFT code, 3 runs (141 atoms): 1,559 to 1,821 s each on 16 vCPUs (AMD EPYC)."]}